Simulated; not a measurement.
{"formula": "HgZnTe2", "space_group": "Pmn2_1", "property": "refractive index and optical absorption", "method": {"name": "r²SCAN+rVV10 by independent particles, moved to HSE06's gap, without excitons, local fields, phonons or spin–orbit coupling", "program": "dft", "known_error": "In our tests on 54 crystals with direct gaps over 1.2 eV, it missed the refractive index measured below the gap by 3% on average, while Abbe numbers were about a quarter too high, and absorption near the edge was often only half the measured."}, "notes": ["If p, d or f levels of Hg and Te form a band edge, spin–orbit coupling mixes them, which can shrink the spread between polarisations.", "The remaining notes are on the crystal's structure and ground state.", "The ground state's two gaps alone don't show whether spin–orbit coupling has inverted the bands.", "With spin–orbit coupling a gap in r²SCAN+rVV10 is usually too narrow, unless the bands are inverted, so it needn't be nearer the real one than the gap without."], "caution": "Some of these results are doubtful; see the notes after them.", "structure": {"cell": {"a": 4.429, "b": 7.731, "c": 7.295}, "sites": [["Hg", "2a", 0, 0.0959, 0], ["Zn", "2a", 0, 0.421, 0.4995], ["Te", "2a", 0, 0.0993, 0.6144], ["Te", "2a", 0, 0.4362, 0.1357]], "relaxed_in": "r²SCAN+rVV10", "starting_structure": "a calculated one from the Alexandria database"}, "values": {"refractive_index_at_long_wavelengths": 3.02, "electronic_permittivity": 9.14, "refractive_index_at_589_nm": 3.35, "refractive_index_at_589_nm_by_polarisation": {"along a": 3.31, "along b": 3.43, "along c": 3.32}, "birefringence_at_long_wavelengths": 0.076, "birefringence_at_589_nm": 0.121, "abbe_number": null, "onset_of_direct_absorption_at_1_per_μm_eV": 1.1, "onset_above_band_gap_eV": 0.19, "onset_of_direct_absorption_at_10_per_μm_eV": 2.35, "direct_absorption_at_589_nm_per_μm": 7.8, "efficiency_of_an_ideal_solar_cell_0.5_μm_thick_by_direct_absorption_percent": 26.4}, "ground_state": {"method": "r²SCAN+rVV10", "program": "dft", "energy_above_hull_meV_per_atom": 18, "magnetic_order": "none"}, "notes_on_the_results": {"notes": ["Every transition is moved up by 0.43 eV, which makes the least direct gap 0.92 eV, as in HSE06. That is also its band gap.", "The transition across r²SCAN+rVV10's least direct gap, at Γ, is allowed: its Kane energy 2|p|²/m is 3.54 eV, as a mean over polarisations (11 along a, 0.00 along b and 0.00 along c).", "Some polarisation reaches 1 per μm at 0.94 eV, and at 1.25 eV all of them do, a spread of 0.31 eV. By axis, it is first reached at 0.94 eV along a, 1.15 eV along b and 1.25 eV along c.", "Up to 8 eV, the mean ε₂, smoothed by 0.1 eV, has peaks of 13 at 4.2 eV and 12 at 6.0 eV.", "Light of 589 nm lies above the direct gap, so the index there is the real part of a complex one, which we haven't tested and which can change fast with the wavelength. The mean index rises by 0.2345 from 656 to 486 nm, for an Abbe number of 10.0, which doesn't count, since the crystal absorbs at or near those wavelengths.", "Sunlight (AM1.5G) offers 52.1 mA/cm² above the band gap of 0.92 eV, of which a film 500 nm thick on a mirror, with no reflection at its front, absorbs 45.8. With only the radiative loss of a perfect absorber with that gap, a film's efficiency would be 26.4%.", "Spin–orbit coupling, which is left out, narrows the least direct gap by 0.23 eV, and may move the onsets by as much. The absorption at 589 nm could then be much stronger.", "The onsets share the error of HSE06's gap. In our tests on 27 semiconductors to which it gave under 1 eV, HSE06 missed the measured gap by 0.2 eV on average.", "The remaining notes are on the crystal's structure and ground state.", "Another structure of this formula, one built by analogy in space group I-42d, lies 16 meV per atom below the crystal.", "In r²SCAN+rVV10, a gap as narrow as this crystal's is often half the real one, or less."]}, "run_times": {"this_property": ["HSE06 single point with band energies (8 atoms, 72 k-points, bands at 1 k-point): 22 s on 16 vCPUs (AMD EPYC).", "r²SCAN+rVV10 single point with independent-particle optics (8 atoms, 128 k-points, 108 bands, k·p interpolation between the k-points): 91 s on 4 vCPUs (AMD EPYC).", "r²SCAN+rVV10 single point with independent-particle optics (8 atoms, 128 k-points, 1 k-point for the optics, 12 empty bands): 41 s on 4 vCPUs (AMD EPYC).", "Together these used 15 vCPU-minutes."]}}